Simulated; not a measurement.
{"formula": "Y7Ir3", "space_group": "P6_3mc", "property": "relaxed structure and formation energy", "method": {"name": "r²SCAN", "program": "our DFT code", "known_error": "On alloys and other crystals with few anions or none in our tests, it missed measured formation enthalpies by 0.05 eV per atom and volumes by 1.5% on average. Its competing phases and elements may have used any of our builds. Put on one zero, their energies agreed within 0.13 meV per atom in nine of ten, but about one magnetic run in fifty ended in another state."}, "notes": ["A learned potential took the relaxation's first steps, and DFT finished it. No distortion of lower symmetry was looked for, except any that an order of spins or orbitals brings, so the crystal may be unstable against one.", "The values with spin–orbit coupling rest on a further run, with no atom moved. All the others leave it out. In our tests on six compounds, our DFT code and VASP differed by 0.01 eV per atom on average in the coupling's effect on the formation energy.", "The hull is built from a list of measured and predicted phases of these elements, in the same method. Most of those were relaxed by a learned potential and then loosely by DFT, which in a few left the potential's cell as it was.", "In our tests the cohesive energies of 22 transition metals missed by 0.4 eV per atom on average, and a compound carries its elements' errors in proportion.", "The states at the Fermi level are averaged over about 0.1 eV.", "A label such as Y1 counts that element's sites, in the structure's order.", "The formation energy is relative to hcp Y (ferromagnetic in r²SCAN, unlike the real metal; the moments lower that metal by about 40 meV per Y atom) and fcc Ir."], "structure": {"cell": {"a": 9.813, "c": 6.258}, "sites": [["Y", "2b", "1/3", "2/3", 0], ["Y", "6c", 0.1246, 0.8754, 0.2059], ["Y", "6c", 0.4587, 0.5413, 0.5247], ["Ir", "6c", 0.1889, 0.8111, 0.7875]], "relaxed_in": "r²SCAN", "before_relaxation": {"source": "a guess, made by putting other elements into another crystal's structure, and relaxing or resizing it with learned potentials", "space_group": "P6_3mc", "cell": {"a": 9.799, "c": 6.232}, "sites": [["Y", "2b", "1/3", "2/3", 0], ["Y", "6c", 0.1259, 0.8741, 0.2205], ["Y", "6c", 0.4605, 0.5395, 0.5281], ["Ir", "6c", 0.1887, 0.8113, 0.7871]]}}, "values": {"formation_energy_eV_per_atom": -0.686, "energy_above_hull_meV_per_atom": 27, "cohesive_energy_eV_per_atom": 5.71, "band_gap_eV": 0.0, "states_at_fermi_level_per_eV_per_atom": 0.58, "unenhanced_sommerfeld_coefficient_mJ_per_K2_per_mol_of_atoms": 1.37, "density_g_per_cm3": 7.63, "volume_Å3_per_atom": 26.09, "magnetic_order": "none", "formation_energy_with_spin_orbit_eV_per_atom": -0.67, "band_gap_with_spin_orbit_eV": 0.0, "states_at_fermi_level_with_spin_orbit_per_eV_per_atom": 0.6, "dimensions_of_bonding": 3, "is_polar": true, "nearest_neighbours_Å": {"Y–Ir": 2.79}, "neighbours": {"Y1": "3 Ir at 2.79 Å and 6 Y (3 at 3.54 and 3 at 3.66 Å)", "Y2": "3 Ir (1 at 2.84 and 2 at 2.87 Å) and 11 Y at 3.67 to 3.78 Å", "Y3": "4 Ir (2 at 2.84 and 2 at 3.47 Å, the nearest two 97° apart) and 10 Y at 3.43 to 3.72 Å", "Ir": "8 Y (6 at 2.79 to 2.87 and 2 at 3.47 Å)"}, "lowest_mixture_of_other_formulas": [{"formula": "Y5Ir2", "space_group": "C2/c", "share_of_atoms": 0.84, "formation_energy_eV_per_atom": -0.685, "structure_is_from": "the Materials Project"}, {"formula": "Y5Ir3", "space_group": "P4/ncc", "share_of_atoms": 0.16, "formation_energy_eV_per_atom": -0.832, "structure_is_from": "the Materials Project"}], "energy_above_that_mixture_meV_per_atom": 23}, "notes_on_the_results": {"notes": ["The crystal lies 27 meV per atom above another structure of this formula, one built by analogy with a form of Pr₇Ru₃, in space group Pnma. That structure has a formation energy of −0.713 eV per atom and 26.3 Å³ per atom, and is listed with 40 atoms in its primitive cell. On its own mesh of k-points, that structure's gap is zero in r²SCAN.", "The relaxed crystal is itself among the listed phases, one built by analogy with a form of Y₇Rh₃.", "No lower state came from starting with parallel or opposed spins."]}, "run_times": {"relaxation_and_ground_state": ["The learned potential PET-MAD, first guess at the structure, which DFT may not use (20 atoms): 19 s on 4 vCPUs (AMD EPYC).", "Our DFT code, r²SCAN single point, 2 runs (20 atoms): 30 s (96 k-points, light settings) and 2.6 min (36 k-points, spin-polarised) on 4 vCPUs (Intel Xeon).", "Our DFT code, r²SCAN single point, 9 runs (20 atoms): from 16 s (200 k-points) to 2.5 min (96 k-points, spin-polarised, light settings) on 16 vCPUs (Intel Xeon), summing to 8.9 min.", "Our DFT code, r²SCAN relaxation (20 atoms, 96 k-points, 6 steps): 57 s on 16 vCPUs (Intel Xeon).", "Our DFT code, r²SCAN single point with band energies (20 atoms, 112 k-points, bands at 72 k-points): 56 s on 16 vCPUs (Intel Xeon).", "Our DFT code, r²SCAN single point with density of states (20 atoms, 45 k-points, 360-point k-mesh for the density of states): 22 s on 16 vCPUs (Intel Xeon).", "Our DFT code, r²SCAN+SOC single point with density of states (20 atoms, 45 k-points, 360-point k-mesh for the density of states): 83 s on 16 vCPUs (Intel Xeon).", "Together these used 3.6 vCPU-hours."]}}